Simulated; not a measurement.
{"formula": "YIr3B", "space_group": "Pm-3m", "property": "plasma frequency and Fermi velocity", "method": {"name": "r²SCAN", "program": "The DFT code and BoltzTraP2 26.3.1", "known_error": "In our tests on 28 metals, its plasma frequencies missed the measured ones by 13% in the median and were mostly too high, most of all in the magnets Fe and FeSn, at 1.7 and 2.6 times the measured."}, "notes": ["BoltzTraP2 interpolated the bands from 110 irreducible k-points. The sums over the Fermi surface are at 300 K, without spin–orbit coupling. The plasma frequency is Drude's, unscreened. All electrons are taken to have one mean free path λ, which isn't calculated. Correlations that make electrons heavier are left out."], "structure": {"cell": {"a": 4.199}, "sites": [["Y", "1a", 0, 0, 0], ["Ir", "3c", 0, 0.5, 0.5], ["B", "1b", 0.5, 0.5, 0.5]], "relaxed_in": "r²SCAN", "starting_structure": "a calculated one, made by putting other elements into a structure from the Materials Project or the Crystallography Open Database and relaxing it with the learned potential PET-OMat"}, "values": {"plasma_frequency_eV": 4.02, "rms_fermi_velocity_1e5_m_per_s": 4.45, "resistivity_times_mean_free_path_1e-16_ohm_m2": 13.9}, "ground_state": {"method": "r²SCAN", "program": "dft", "energy_above_hull_meV_per_atom": 39, "magnetic_order": "none"}, "notes_on_the_results": {"notes": ["On their own k-mesh, these sums have 0.46 states per eV and atom at the Fermi level."]}, "run_times": {"this_property": ["r²SCAN single point with band energies, 3 runs (5 atoms, 686 k-points): from 7 s (bands at 56 k-points) to 18 s (bands at 320 k-points) on 4 vCPUs (AMD EPYC), summing to 34 s.", "BoltzTraP2, band interpolation and Boltzmann transport, 2 runs (5 atoms, 4 bands): 6 s (56 irreducible k-points) and 6 s (110 irreducible k-points) on 4 vCPUs (AMD EPYC).", "Together these used 3.1 vCPU-minutes."]}}